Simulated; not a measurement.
{"formula": "CaFeZrNbO7", "space_group": "C2/c", "property": "effective masses", "method": {"name": "r²SCAN+U without spin–orbit coupling or phonons, as the bare bands' conductivity masses, averaged over each edge's carriers at 300 K", "program": "The DFT code and BoltzTraP2 26.3.1"}, "notes": ["A carrier's mass is the harmonic mean over directions.", "The distance to the next band is the least at one k-point, among the states within 0.1 eV of the edge.", "The moments are held in their order, which a real crystal may have lost at 300 K. Another order, even of nearly the same energy, can halve or double a heavy mass.", "Values are capped at 50 mₑ. A heavier mass is only rough, and the interpolation's noise can make it far too light.", "These masses can depend strongly on the U, and with the same U two codes differed by a quarter in one of our tests. Real carriers in such a crystal may hop as small polarons, which are left out.", "The remaining notes are on the crystal's structure and ground state.", "In our tests on oxides, the gap in r²SCAN with a U missed measured ones by 0.5 eV on average, and was about as often too wide as too narrow.", "r²SCAN+U can choose the wrong magnetic order, or give one to a crystal that really has none."], "caution": "Some of these results are doubtful; see the notes after them.", "structure": {"cell": {"a": 12.638, "b": 7.423, "c": 11.466, "beta": 100.64}, "sites": [["Ca", "8f", 0.1239, 0.1228, 0.0012], ["Fe", "4e", 0, 0.0451, 0.25], ["Fe", "4e", 0, 0.6331, 0.25], ["Zr", "8f", 0.1126, 0.3758, 0.473], ["Nb", "8f", 0.2461, 0.3671, 0.2453], ["O", "8f", 0.0027, 0.3786, 0.9227], ["O", "8f", 0.0294, 0.1378, 0.403], ["O", "8f", 0.103, 0.1567, 0.7817], ["O", "8f", 0.113, 0.4461, 0.2923], ["O", "8f", 0.1994, 0.1284, 0.2114], ["O", "8f", 0.2067, 0.422, 0.0712], ["O", "8f", 0.2077, 0.1811, 0.5848]], "relaxed_in": "r²SCAN+U (U = 2.5 eV on Fe)", "starting_structure": "a calculated one from the Materials Project"}, "values": {"electron_mass_mₑ": 17, "electron_masses_by_direction_mₑ": {"at 4° from a": 10, "along b": 16, "at 4° from the normal to the ab plane": "over 50"}, "electron_density_of_states_mass_mₑ": 12, "effective_density_of_conduction_states_at_300_K_per_cm3": 1e+21, "distance_to_the_next_conduction_band_of_its_spin_eV": 0.0, "hole_mass_mₑ": 5.5, "hole_masses_by_direction_mₑ": {"along c": 2.1, "normal to the bc plane": 15, "along b": "over 50"}, "hole_density_of_states_mass_mₑ": 6.6, "effective_density_of_valence_states_at_300_K_per_cm3": 4.2e+20, "distance_to_the_next_valence_band_of_its_spin_eV": 0.03}, "ground_state": {"method": "r²SCAN+U", "program": "dft", "energy_above_hull_meV_per_atom": 12, "magnetic_order": "antiferromagnetic"}, "notes_on_the_results": {"notes": ["Electrons: 10.5 mₑ at 4° from a, 16.2 along b and 66 at 4° from the normal to the ab plane, with a harmonic mean of 17.4. Their density-of-states mass, with all bands and valleys, is 11.9 mₑ. At the edge's own wavevector, the next band of its spin lies 0.06 eV higher. Among the states within 0.1 eV of the edge, that vertical distance falls to zero.", "Holes: 2.15 mₑ along c, 14.8 normal to the bc plane and 110 along b, with a harmonic mean of 5.53. Their density-of-states mass, with all bands and valleys, is 6.56 mₑ. At the edge's own wavevector, the next band of its spin lies 0.42 eV lower. Among the states within 0.1 eV of the edge, that vertical distance falls to about 0.03 eV.", "The magnetic cell is twice as large as the crystal's primitive cell. That folds the bands, so the next band can be the same one, brought from another wavevector.", "The remaining notes are on the crystal's structure and ground state.", "The crystal's relaxation began in space group P-1 with 44 atoms in the primitive cell, and ended within 0.03 Å of the higher symmetry of space group C2/c."], "on_the_method": {"known_error": "We have no test on magnets or on bands as narrow as its electrons' and holes', whose masses depend strongly on the functional and the U, and whose real carriers often hop as small polarons."}}, "run_times": {"this_property": ["r²SCAN+U single point with band energies, 13 runs (88 atoms, 50 k-points, spin-polarised): from 3.3 min (bands at 28 k-points) to 8.9 min (bands at 132 k-points) on 16 vCPUs (AMD EPYC), summing to 85 min.", "BoltzTraP2, band interpolation and Boltzmann transport (88 atoms, 32 bands, 652 irreducible k-points): 22 s on 4 vCPUs (Intel Xeon).", "Together these used 23 vCPU-hours."]}}